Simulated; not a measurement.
{"formula": "Mg16GaAl12", "space_group": "R3m", "property": "relaxed structure and formation energy", "method": {"name": "r²SCAN", "program": "dft", "known_error": "On alloys and other crystals with few anions or none in our tests, it missed measured formation enthalpies by 0.05 eV per atom and volumes by 1.5% on average. Its competing phases and elements may have used any of our builds. Put on one zero, their energies agreed within 0.13 meV per atom in nine of ten, but about one magnetic run in fifty ended in another state."}, "notes": ["A learned potential took the relaxation's first steps, and DFT finished it. No distortion of lower symmetry was looked for, except any that an order of spins or orbitals brings, so the crystal may be unstable against one.", "The hull is built from a list of measured and predicted phases of these elements, in the same method. Most of those were relaxed by a learned potential and then loosely by DFT, which in a few left the potential's cell as it was.", "The states at the Fermi level are averaged over about 0.1 eV.", "A label such as Mg1 counts that element's sites, in the structure's order.", "The formation energy is relative to hcp Mg, α-Ga and fcc Al.", "The relaxed crystal is itself among the listed phases, one from the Materials Project."], "caution": "Some of these results are doubtful; see the notes after them.", "values": {"formation_energy_eV_per_atom": -0.012, "energy_above_hull_meV_per_atom": 20, "cohesive_energy_eV_per_atom": 2.54, "band_gap_eV": 0.0, "states_at_fermi_level_per_eV_per_atom": 0.35, "unenhanced_sommerfeld_coefficient_mJ_per_K2_per_mol_of_atoms": 0.82, "density_g_per_cm3": 2.29, "volume_Å3_per_atom": 19.61, "magnetic_order": "none", "dimensions_of_bonding": 3, "is_polar": true, "nearest_neighbours_Å": {"Al–Al": 2.67, "Mg–Al": 2.86, "Mg–Ga": 2.86, "Mg–Mg": 3.0}, "neighbours": {"Mg1": "1 Ga at 2.86 Å, 3 Mg at 3.13 Å and 12 Al (3 at 3.14, 6 at 3.17 and 3 at 3.22 Å)", "Mg2": "5 Al (2 at 2.93, 1 at 2.98 and 2 at 3.14 Å), 1 Ga at 3.00 Å and 6 Mg (2 at 3.07, 2 at 3.15 and 2 at 3.22 Å)", "Mg3": "7 Mg (4 at 3.00 to 3.13 and 3 at 3.53 to 3.62 Å) and 9 Al at 3.05 to 3.49 Å", "Mg4": "5 Al (1 at 2.94, 2 at 2.98 and 2 at 3.12 Å) and 7 Mg at 3.00 to 3.12 Å", "Mg5": "5 Al at 2.86 to 3.12 Å and 8 Mg at 3.03 to 3.53 Å", "Ga": "4 Mg (1 at 2.86 and 3 at 3.00 Å) and 6 Al at 2.96 Å", "Al1": "3 Al (1 at 2.67 and 2 at 2.73 Å) and 9 Mg at 2.94 to 3.47 Å [distorted icosahedron]", "Al2": "3 Al (1 at 2.67 and 2 at 2.76 Å) and 8 Mg at 2.93 to 3.14 Å", "Al3": "3 Al (1 at 2.69, 1 at 2.72 and 1 at 2.73 Å), 8 Mg at 2.86 to 3.49 Å and 1 Ga at 2.96 Å [distorted icosahedron]"}, "lowest_mixture_of_other_formulas": [{"formula": "Mg3Al2", "space_group": "P4_132", "share_of_atoms": 0.647, "formation_energy_eV_per_atom": -0.018, "structure_is_from": "OQMD"}, {"formula": "MgAl2", "space_group": "P6_3/mmc", "share_of_atoms": 0.233, "formation_energy_eV_per_atom": -0.012, "structure_is_from": "the Materials Project"}, {"formula": "Mg5Ga2", "space_group": "Ibam", "share_of_atoms": 0.121, "formation_energy_eV_per_atom": -0.142, "structure_is_from": "the Materials Project"}], "energy_above_that_mixture_meV_per_atom": 20}, "structure": {"cell": {"a": 14.686, "c": 9.132}, "sites": [["Mg", "3a", 0, 0, 0], ["Mg", "9b", 0.0988, 0.9012, 0.4917], ["Mg", "9b", 0.116, 0.884, 0.8851], ["Mg", "9b", 0.2004, 0.7996, 0.1145], ["Mg", "18c", 0.0399, 0.3603, 0.3605], ["Ga", "3a", 0, 0, 0.3131], ["Al", "9b", 0.2085, 0.7915, 0.6053], ["Al", "9b", 0.2706, 0.7294, 0.3702], ["Al", "18c", 0.0009, 0.1846, 0.1815]], "relaxed_in": "r²SCAN", "before_relaxation": {"source": "a calculated one from the Alexandria database", "space_group": "R3m", "cell": {"a": 14.826, "c": 9.143}, "sites": [["Mg", "3a", 0, 0, 0], ["Mg", "9b", 0.0999, 0.9001, 0.4921], ["Mg", "9b", 0.1154, 0.8846, 0.8853], ["Mg", "9b", 0.2003, 0.7997, 0.1148], ["Mg", "18c", 0.0403, 0.3605, 0.362], ["Ga", "3a", 0, 0, 0.3188], ["Al", "9b", 0.2083, 0.7917, 0.605], ["Al", "9b", 0.2709, 0.7291, 0.3694], ["Al", "18c", 0.0009, 0.1848, 0.1822]]}}, "notes_on_the_results": {"notes": ["Another structure of this formula, one from the Materials Project in space group Cm, lies 7 meV per atom below the crystal. That structure has a formation energy of −0.019 eV per atom and 19.5 Å³ per atom, and is listed with 29 atoms in its primitive cell. On its own mesh of k-points, that structure's gap is zero in r²SCAN.", "No moments survive from a start with parallel spins."]}, "run_times": {"relaxation_and_ground_state": ["The learned potential PET-MAD, first guess at the structure, which DFT may not use (29 atoms): 18 s on 4 vCPUs (AMD EPYC).", "r²SCAN single point, 2 runs (29 atoms): 26 s (4×4×4 k-mesh, light settings) and 65 s (3×3×3 k-mesh, spin-polarised) on 4 vCPUs (Intel Xeon).", "r²SCAN single point, 2 runs (29 atoms): 15 s (4×4×4 k-mesh, spin-polarised, light settings) and 43 s (6×6×6 k-mesh) on 16 vCPUs.", "r²SCAN relaxation (29 atoms, 80 k-points, 5 steps): 33 s on 16 vCPUs (Intel Xeon).", "r²SCAN single point with band energies (29 atoms, 5×5×5 k-mesh, bands at 71 k-points): 53 s on 16 vCPUs (Intel Xeon).", "Together these used 46 vCPU-minutes."]}}